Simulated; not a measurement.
{"formula": "Mg3VI8", "space_group": "R-3m", "property": "refractive index and optical absorption", "method": {"name": "r²SCAN+U+rVV10 by independent particles, moved to HSE06's gap, without excitons, local fields, phonons or spin–orbit coupling", "program": "dft", "known_error": "We have no test on magnets, and in our tests on 54 other crystals with direct gaps over 1.2 eV, it missed the refractive index measured below the gap by 3% on average."}, "notes": ["In a magnet one shift for all transitions is crude, and those within an ion's own shell, which colour many such crystals, are missing. Local fields would lower the index and the absorption most for light polarised perpendicular to its layers. In our tests on four layered semiconductors, that index less the one within the layers was 0.2 to 0.6 too high, so a large birefringence may be half the real one, and a small one many times too small or of the wrong sign. If p, d or f levels of I form a band edge, spin–orbit coupling mixes them, which can brighten a weak or forbidden transition, though not one that parity forbids, and can shrink the spread between polarisations.", "The onsets share the error of HSE06's gap. In our tests on 44 magnetic insulators of 3d metals, HSE06 missed the measured gap, mostly an edge of absorption, by 0.7 eV on average, and was usually too wide.", "The remaining notes are on the crystal's structure and ground state.", "In our tests on five chlorides and bromides, the gap in r²SCAN with a U was up to 1.5 eV too narrow.", "r²SCAN+U+rVV10 can choose the wrong magnetic order, or give one to a crystal that really has none."], "caution": "Some of these results are doubtful; see the notes after them.", "values": {"refractive_index_at_long_wavelengths": 2.04, "electronic_permittivity": 4.17, "refractive_index_at_589_nm": 2.1, "refractive_index_at_589_nm_by_polarisation": {"across c": 2.12, "along c": 2.06}, "birefringence_at_long_wavelengths": 0.044, "birefringence_at_589_nm": 0.051, "abbe_number": 26, "onset_of_direct_absorption_at_1_per_μm_eV": 4.52, "onset_above_band_gap_eV": 0.72, "onset_of_direct_absorption_at_10_per_μm_eV": 5.18, "direct_absorption_at_589_nm_per_μm": 0, "efficiency_of_an_ideal_solar_cell_0.5_μm_thick_by_direct_absorption_percent": 0.0}, "structure": {"cell": {"a": 8.272, "c": 20.619}, "sites": [["Mg", "9d", 0.5, 0, 0.5], ["V", "3b", 0, 0, 0.5], ["I", "6c", 0, 0, 0.2478], ["I", "18h", 0.1645, 0.8355, 0.58]], "relaxed_in": "r²SCAN+U+rVV10 (U = 1 eV on V)", "starting_structure": "a calculated one from the Alexandria database"}, "ground_state": {"method": "r²SCAN+U+rVV10", "program": "dft", "energy_above_hull_meV_per_atom": 1, "magnetic_order": "antiferromagnetic"}, "notes_on_the_results": {"notes": ["Every transition is moved up by 0.85 eV, which makes the least direct gap 3.83 eV, as in HSE06. That is also its band gap, to within 0.02 eV.", "The transition across r²SCAN+U+rVV10's least direct gap is forbidden or nearly so: its Kane energy 2|p|²/m is under 0.01 eV. The first transition at that point whose mean Kane energy is 1 eV or more lies 2.40 eV higher.", "Direct absorption that is under 1 per μm, but can still matter in a thick piece, begins at the least direct gap of 3.83 eV.", "Some polarisation reaches 1 per μm at 4.48 eV, and at 4.63 eV all of them do, a spread of 0.15 eV. By axis, it is first reached at 4.50 eV across c and 4.60 eV along c.", "Up to 11 eV, the mean ε₂, smoothed by 0.1 eV, has a peak of 9.2 at 7.9 eV.", "The order of its spins splits polarisations that the given structure makes alike, so the spread of the onsets is unsure, and the birefringence may owe something to that order.", "The remaining notes are on the crystal's structure and ground state.", "The crystal's relaxation began in space group C2/m with 12 atoms in the primitive cell, and ended within 0.03 Å of the higher symmetry of space group R-3m.", "The spins lie 8.3 Å or more apart and hardly couple, so they would be paramagnetic at all but the lowest temperatures."]}, "run_times": {"this_property": ["HSE06 single point with band energies (24 atoms, 8 k-points, bands at 5 k-points, spin-polarised): 72 s on 32 vCPUs (Intel Xeon).", "r²SCAN+U+rVV10 single point with independent-particle optics (24 atoms, 60 k-points, 30-point k-mesh for the optics, 328 bands, k·p interpolation between the k-points, spin-polarised): 2.7 min on 16 vCPUs (Intel Xeon).", "r²SCAN+U+rVV10 single point with independent-particle optics (24 atoms, 60 k-points, 1 k-point for the optics, 66 empty bands, spin-polarised): 1.8 min on 16 vCPUs (Intel Xeon).", "Together these used 1.8 vCPU-hours."]}}